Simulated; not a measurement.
{"formula": "CsPrHgSe3", "space_group": "Cmcm", "property": "lattice thermal conductivity", "of": {"temperature_K": 600}, "method": {"name": "the phonons' Boltzmann equation with three-phonon, four-phonon and isotope scattering, and wave-like tunnelling between branches, on forces from r²SCAN+rVV10", "program": "Our DFT code, phono3py 4.13 and FourPhonon 1.3, with our own scripts for the force constants", "known_error": "In our tests near 300 K, some in PBEsol, crystals that were too anharmonic for this method or had imaginary modes came out at 0.3 to 4 times the measured value."}, "notes": ["An element's sites are numbered in the order in which the structure lists them.", "Wavevectors q are in the reciprocal axes of the conventional cell. After ≡ comes the shortest equivalent one.", "Our tests of these vibrations against measurement had no crystal with a partly filled 4f shell in the core.", "The values leave out spin–orbit coupling.", "The remaining notes are on the crystal's structure and ground state.", "Pr is calculated as trivalent, with its 4f electrons held in the core, so their moment and levels are left out. Its PAW file is pslibrary's, regenerated with an added f projector that was set by agreement with VASP.", "The gap in r²SCAN+rVV10 is typically 20 to 30% too narrow, by our tests.", "With spin–orbit coupling a gap in r²SCAN+rVV10 is usually too narrow, so it needn't be nearer the real one than the gap without.", "The ground state's values with spin–orbit coupling are our DFT code's without it, plus the changes that VASP finds in r²SCAN, since our DFT code can't add it with our PAW files that hold 4f electrons in the core."], "caution": "Some of these results are doubtful; see the notes after them.", "structure": {"cell": {"a": 4.367, "b": 15.758, "c": 11.336}, "sites": [["Cs", "4c", 0, 0.2569, 0.25], ["Pr", "4a", 0, 0, 0], ["Hg", "4c", 0, 0.5458, 0.25], ["Se", "4c", 0, 0.9376, 0.25], ["Se", "8f", 0, 0.3733, 0.549]], "relaxed_in": "r²SCAN+rVV10", "starting_structure": "a measured one from the Crystallography Open Database"}, "values": {"conductivity_W_per_m_K": null}, "ground_state": {"method": "r²SCAN+rVV10", "program": "our DFT code", "energy_above_hull_meV_per_atom": 0, "magnetic_order_without_4f_moments": "none"}, "notes_on_the_results": {"notes": ["The conductivity isn't settled, since in displacements as large as thermal motion's at 600 K the cubic forces are 33.1% of the harmonic ones, and we trust force constants of the lattice at rest only up to 30%. The fitted force constants give no imaginary phonon.", "Its phonons' widths are on average 8.3% of their frequencies, where we trust this perturbation theory only up to 8%. The solution itself came to 0.44 W/(m K), as a mean over directions. That and the figures below may be far off, and count as no values. In our tests, crystals that were too anharmonic mostly came out at 0.4 to 0.9 times their measured conductivities, but CuI at 4 times. The force constants were fitted to the forces in 118 randomly displaced supercells, with Born charges found by perturbation theory in our DFT code with r²SCAN.", "By direction, the solution came to 0.61 W/(m K) along a, 0.23 along b and 0.48 along c.", "The heat capacity is 1.27 MJ/(m³ K). In displacements as large as classical thermal motion's, the cubic forces are 33% of the harmonic ones. The strongest bonds set that figure, which says little of a loosely held atom. Over all the modes, most of which carry little heat, the phonons' widths are on average 8.3% of their frequencies. Four-phonon collisions make 26% of the scattering of those that carry the heat.", "Half of the heat is carried by phonons below 28 cm⁻¹, and nine tenths below 88, in a spectrum that reaches 195. Half is carried by free paths of over 4.2 nm, in modes that hold 1.7% of the heat capacity. Half is carried by phonons that are faster than 1.4 km/s, and half by those that live longer than 3.7 ps. These medians follow whichever modes still carry the heat, so more scattering can raise them. Those figures are of the mean over directions. In the worst one, half of the heat is carried by modes that hold 0.22% of the heat capacity, and the carriers' velocities have a median component that way of 1.1 km/s, and their lifetimes a median of 8.8 ps. In the best, those are 1.3%, 1.3 km/s and 3.3 ps.", "By frequency, in steps of 20 cm⁻¹ from zero, the shares of the heat are 33, 31, 13, 9, 7, 1 and 2%, with 4% above 140. By branch, counted from the lowest at each wavevector, the first 6 carry 17, 20, 20, 4, 2 and 2%, and the other 30 together 34%.", "These are the 8 modes with the largest shares of the heat on this mesh of 750 wavevectors, each with its number of equivalent wavevectors, its frequency, speed and lifetime, and their joint share: branch 3 at q = (1/15, 0, 0), ×2, 16 cm⁻¹, 2.9 km/s, 32 ps, 4.4%; branch 3 at q = (0, 0, 1/5), ×2, 20 cm⁻¹, 2.9 km/s, 15 ps, 2.4%; branch 2 at q = (1/15, 0, 0), ×2, 9 cm⁻¹, 1.7 km/s, 42 ps, 2.0%; branch 3 at q = (1/15, 1/5, 0), ×4, 19 cm⁻¹, 2.7 km/s, 10.0 ps, 2.0%; branch 3 at q = (0, 1/5, 0), ×2, 10 cm⁻¹, 2.2 km/s, 32 ps, 1.9%; branch 2 at q = (0, 0, 1/5), ×2, 10 cm⁻¹, 1.7 km/s, 32 ps, 1.8%; branch 1 at q = (1/15, 1/5, 0), ×4, 9 cm⁻¹, 1.3 km/s, 33 ps, 1.5%; branch 2 at q = (1/15, 1/5, 1/5), ×8, 17 cm⁻¹, 1.8 km/s, 9.1 ps, 1.4%. The modes nearest Γ also stand for the longer waves that the mesh misses, so their shares, and those of the lowest frequencies, depend on the mesh. The four-phonon rates are sampled at random, so the lifetime and share of a mode that is scattered mostly that way can be far off.", "It would be 32% higher without four-phonon scattering, the same with one isotope of each element, and 1% lower by relaxation times, which treat every collision as resisting the flow. Tunnelling between modes gives 26% of it, or 0.11 W/(m K), which is left out of the shares of the heat above. Our own correction for the longest sound waves, which phono3py's mesh samples poorly, gives 8% of the conductivity. In grains of 100 nm, whose walls scatter every phonon, it is 0.40 W/(m K), or 91% as much. That includes 0.11 W/(m K) of tunnelling, which was calculated again with the walls' scattering added to the modes' widths. Of the heat in those grains, tunnelling aside, half is carried below 31 cm⁻¹ and nine tenths below 91, and the lowest three branches carry 52%. With tunnelling, the conductivity within such a grain is 0.55 W/(m K) along a, 0.21 along b and 0.44 along c. Tunnelling isn't calculated again for the mean values without four-phonon scattering and with one isotope of each element, but is held at 0.11 W/(m K).", "By the fitted force constants, the lowest optical mode at Γ is 33 cm⁻¹, with 36% of its kinetic energy on Cs, 31% on Se (23% on Se2) and 30% on Pr; and the lowest mode of the waves that double the cell, at the zone-boundary point q = (1, 0, 0) ≡ (0, 1, 0), is 18 cm⁻¹, moving the atoms mostly along c, with 37% of its kinetic energy on Se (21% on Se2 and 16% on Se1), 33% on Hg and 29% on Pr. Under 40 cm⁻¹ the fit can be off by tens of cm⁻¹, and can hide a weak instability. A mode can be low because its atoms are heavy, so these shares needn't show which atom is held most loosely.", "At 600 K its phonons are strongly damped. Heat then also shifts their frequencies, which is left out, and can change the value by a third or more. The 4f levels of Pr, which scatter phonons and hold heat in a real crystal, are left out.", "A separate calculation of its harmonic spectrum, by frozen waves, found no imaginary mode at its own wavevectors.", "The remaining notes are on the crystal's structure and ground state.", "The ground state's band edges weren't searched for again with spin–orbit coupling, so its gap with that may be too wide."]}, "run_times": {"this_property": ["Drawing of randomly displaced supercells: 2 s on 4 vCPUs (AMD EPYC).", "Our DFT code, r²SCAN+rVV10 single point, 122 runs: from 11 s (36 atoms, 8 k-points) to 50 s (60 atoms, 12 k-points) on 16 vCPUs (AMD EPYC), summing to 42 min.", "Our DFT code, r²SCAN DFPT permittivity and Born charges with their ground state (12 atoms, 48 k-points, 256-point k-mesh for the field's response in a reduced basis): 6.3 min on 16 vCPUs (AMD EPYC).", "phono3py and FourPhonon, phonon Boltzmann transport with three-phonon scattering and randomly sampled four-phonon processes, after a fit of force constants to given forces (12 atoms, 750 three-phonon q-points): 3.6 min on 16 vCPUs (AMD EPYC).", "Together these used 14 vCPU-hours."]}}